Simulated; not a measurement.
{"formula": "SiC", "space_group": "R3m", "property": "point defect", "of": {"defect": "Ni on Si's site", "site": ["Si", "3a", 0, 0, 0.2381]}, "method": {"name": "r²SCAN supercell at one k-point, searched from several starting structures in PBEsol, corrected for its size, and set against HSE06's band edges", "program": "VASP 6.6.1, with our DFT code for the band edges and the permittivity, and pydefect 0.10.1 for the correction", "known_error": "Twenty-nine levels of Ti to Cu, nearly all in tetrahedral semiconductors, were 0.2 eV from measured ones on average, but both in gaps of over 3.5 eV were 0.8 too high; formation energies were 0.5 eV off for Schottky and Frenkel pairs, nearly all in halides, and a like calculation of neutral oxygen vacancies was 0.8 eV off."}, "notes": ["The remaining notes are on the crystal's structure and ground state.", "The gap in r²SCAN is typically 20 to 30% too narrow, by our tests."], "caution": "Some of these results are doubtful; see the notes after them.", "values": {"host_band_gap_eV": 2.74, "stable_charges": [2, 1, 0, -1, -2], "transition_levels": [{"charges": "+2/+1", "above_valence_band_eV": 0.29, "below_conduction_band_eV": 2.45}, {"charges": "+1/0", "above_valence_band_eV": 0.79, "below_conduction_band_eV": 1.95}, {"charges": "0/-1", "above_valence_band_eV": 1.48, "below_conduction_band_eV": 1.26}, {"charges": "-1/-2", "above_valence_band_eV": 2.63, "below_conduction_band_eV": 0.1}], "formation_energy_with_fermi_level_at_valence_band_top_eV": {"+2": 2.97, "+1": 3.26, "0": 4.05, "-1": 5.52, "-2": 8.16, "-3": 11.64}, "formation_energy_with_fermi_level_in_mid_gap_eV": 4.05, "growth_for_these_energies": {"favours_the_defect": "most", "chemical_potentials_from_elements_at_0_K_eV": {"Ni": -0.49, "Si": -0.6}, "in_equilibrium_with": ["elemental C", "solid Ni₂Si from the Materials Project"]}, "unpaired_electrons": {"+2": 0, "+1": 1, "0": 2, "-1": 3, "-2": 2}, "capture_of_a_carrier": {"charge_before": -1, "captures": "hole", "zero_phonon_line_eV": 1.48, "relaxation_energy_eV": 0.25, "mean_phonon_energy_meV": 88, "huang_rhys_factor": 2.8, "classical_barrier_to_nonradiative_capture_eV": 1.53, "emission_peak_if_radiative_eV": 1.23, "emission_width_at_300_K_eV": 0.36}}, "structure": {"cell": {"a": 3.079, "c": 52.864}, "sites": [["Si", "3a", 0, 0, 0], ["Si", "3a", 0, 0, 0.0953], ["Si", "3a", 0, 0, 0.2381], ["Si", "3a", 0, 0, 0.381], ["Si", "3a", 0, 0, 0.5238], ["Si", "3a", 0, 0, 0.6191], ["Si", "3a", 0, 0, 0.8095], ["C", "3a", 0, 0, 0.0357], ["C", "3a", 0, 0, 0.131], ["C", "3a", 0, 0, 0.2739], ["C", "3a", 0, 0, 0.4168], ["C", "3a", 0, 0, 0.5595], ["C", "3a", 0, 0, 0.6548], ["C", "3a", 0, 0, 0.8453]], "relaxed_in": "r²SCAN", "starting_structure": "a calculated one from the Materials Project"}, "ground_state": {"method": "r²SCAN", "program": "our DFT code", "energy_above_hull_meV_per_atom": 0, "magnetic_order": "none"}, "notes_on_the_results": {"notes": ["Charges from +2 to −4 were calculated, in a supercell of 126 atoms whose images lie 9.2 Å apart. There, at one mean-value k-point, away from Γ, VASP relaxed 35 defect structures with PBEsol, and then, with r²SCAN, the best at each charge that the defect held. A relaxation stops, often at its first step in the second functional, once it is predicted to gain under 4 meV more in the first or 8 meV in the second, and that gain is counted. One that runs out of steps may have up to 50 meV left. The size correction (after Kumagai and Oba) uses a static permittivity of 9.8 to 10.2 by axis. Of three sites it is on the one that is lowest at a charge of −2, by 0.00 and 0.23 eV in PBEsol. Its other charges were started only there, and on another site its levels may differ. Of the seven sites that Si has, only three were calculated.", "Aligned by the mean electrostatic potential, HSE06's valence-band top lies 0.49 eV below r²SCAN's, and its conduction-band bottom 0.02 eV above r²SCAN's, whose gap is 2.22 eV with the supercell's settings. Unless it is said below, a deep level stays put while those edges move, so its depth changes by that edge's shift.", "At a charge of −2, with two unpaired electrons and 77% of the atoms' spin on one Ni, it has 4 C at 1.98 to 2.02 Å, where Si had 4 C at 1.89 Å. At a charge of −1, with three unpaired electrons and 67% of the atoms' spin on one Ni, it has 4 C at 1.97 Å, where Si had 4 C at 1.89 Å. At a charge of 0, with two unpaired electrons and 67% of the atoms' spin on one Ni, it has 4 C at 1.96 Å, where Si had 4 C at 1.89 Å. At a charge of +1, with one unpaired electron and 63% of the atoms' spin on one Ni, it has 4 C at 1.93 Å, where Si had 4 C at 1.89 Å. At a charge of +2, it has 4 C at 1.92 Å, where Si had 4 C at 1.89 Å.", "At a charge of −1 the defect can capture a hole from the valence-band top, which frees 1.48 eV. The atoms then move, by 0.6 amu^½ Å in mass-weighted distance, and give 0.25 eV to phonons, so the emission peaks at 1.23 eV. Of that relaxation, 0.07 eV is the correction for the cell's size, mostly for the ions' polarisation beyond it. The motion and its forces are only those within the cell. By the forces that set off that motion, the phonons' mean energy is 88 meV, and so the Huang–Rhys factor is 2.8. That makes the band 0.35 eV wide at half its height in the cold, and 0.36 eV at 300 K. The two states' parabolas cross 1.5 eV up, which is the classical barrier to capture without light. Any error in HSE06's gap passes into these energies. Stiff modes rule the phonons' mean energy, so the Huang–Rhys factor is a lower bound. This isn't the light of a transition within Ni's own d or f shells, which wasn't calculated. In our tests in GaN, this method's emission peaks were 0.15 to 0.9 eV too low.", "Where Ni has a partly filled d or f shell, its levels are less sure, since r²SCAN misplaces such a shell. That near the valence-band top, and at so high a charge, (+2/+1) may not lie in the gap at all, given the error of the correction for the cell's size. That near the conduction-band bottom, and at so high a charge, (−1/−2) may not lie in the gap at all, given the error of the correction for the cell's size.", "With the Fermi level at the valence-band top, the formation energy is 15.81 eV at a charge of −4. By these runs that charge is never stable, and in a larger cell the defect may not keep it.", "The level (+2/+1) lies inside r²SCAN's own valence band, and would leave the gap if it moved with that edge to HSE06's. Only the nearest neighbours are listed, so longer bonds may be left out. HSE06 often makes so wide a gap too narrow, by a few tenths of an eV or, in the widest, by over 2 eV, so levels may lie further from one edge or both than is given, and one just inside the true gap may be missed. The edges' error also passes into the formation energies of charged states, and of those with a shallow or localised carrier."]}, "run_times": {"this_property": ["Our DFT code, r²SCAN single point (14 atoms, 64 k-points): 6 s on 4 vCPUs (AMD EPYC).", "Our DFT code, HSE06 single point with band energies (14 atoms, 64 k-points, bands at 1 k-point): 23 s on 16 vCPUs (AMD EPYC).", "Our DFT code, r²SCAN single point with band energies (14 atoms, 169 k-points, bands at 4 k-points): 10 s on 4 vCPUs (AMD EPYC).", "Our DFT code, r²SCAN DFPT Γ-point phonons, permittivity and Born charges with their ground state (14 atoms, 64 k-points, further k-points of its own for the field's response): 23 s on 16 vCPUs (AMD EPYC).", "pydefect, finite-size charge corrections, 38 runs: 2 to 4 s each on 4 vCPUs (AMD EPYC), summing to 1.9 min.", "Its runs, timed or not, include those on the perfect crystal, and any on an element, but not those behind its hull of competing phases."]}}